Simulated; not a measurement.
{"formula": "K2SrI2Br2", "space_group": "C2/m", "property": "spin–orbit splittings at the band edges", "method": {"name": "r²SCAN with spin–orbit coupling", "program": "dft", "known_error": "In our tests on 11 semiconductors with no atom heavier than tellurium, r²SCAN's split-off energies were typically 5% under the measured ones (in Carrier and Wei, arXiv:cond-mat/0403409), while its gaps are usually too narrow, and its spin splittings have had only one test against measurement (Sakano et al., arXiv:1205.3005)."}, "notes": ["The bands, and so the gap, were made self-consistent with spin–orbit coupling, with no atom moved.", "The crystal has an inversion, which with time reversal keeps every level twofold, so no band's spins are split.", "Coordinates of k are in the reciprocal axes of the conventional cell.", "The remaining notes are on the crystal's structure and ground state.", "The gap of a halide in r²SCAN+rVV10 is typically 25 to 35% too narrow, by our tests.", "With spin–orbit coupling a gap in r²SCAN+rVV10 is usually too narrow, so it needn't be nearer the real one than the gap without."], "values": {"r²SCAN_gap_without_the_coupling_eV": 4.28, "r²SCAN_gap_with_the_coupling_eV": 4.13, "valence_top_at": "zone-boundary point k = (1, 0, −0.5)", "conduction_bottom_at": "zone-boundary point k = (1, 0, 0)", "valence_spin_splitting_meV": 0, "valence_spin_splitting_coefficient_α_eV_Å": 0, "conduction_spin_splitting_meV": 0, "conduction_spin_splitting_coefficient_α_eV_Å": 0}, "structure": {"cell": {"a": 13.691, "b": 4.505, "c": 9.712, "beta": 118.79}, "sites": [["K", "4i", 0.3485, 0, 0.3089], ["Sr", "2a", 0, 0, 0], ["I", "4i", 0.0803, 0, 0.3702], ["Br", "4i", 0.3339, 0, 0.9377]], "relaxed_in": "r²SCAN+rVV10", "starting_structure": "a calculated one from the Alexandria database"}, "ground_state": {"method": "r²SCAN+rVV10", "program": "dft", "energy_above_hull_meV_per_atom": 37, "magnetic_order": "none"}, "notes_on_the_results": {"notes": ["Without the coupling, the valence edge at the zone-boundary point k = (1, 0, −0.5) has three levels within 510 meV. With it, the second pair of levels there lies 278 meV lower than the first, and the third 692 meV lower. The closest fit to one threefold level has a split-off energy of 431 meV. That doesn't count as a value, since levels so far apart may be unrelated, and fit by chance.", "Without the coupling, the conduction edge isn't a threefold level that lies clear of the other bands, so it gets no split-off energy."]}, "run_times": {"this_property": ["r²SCAN single point, 2 runs (7 atoms): 10 s (36 k-points) and 19 s (144 k-points) on 4 vCPUs (Intel Xeon).", "r²SCAN single point with band energies, 3 runs (7 atoms, 36 k-points): from 9 s (bands at 11 k-points) to 18 s (bands at 87 k-points) on 4 vCPUs (Intel Xeon), summing to 41 s.", "r²SCAN+SOC single point with band energies (7 atoms, 36 k-points, with a search for the band edges over many further k-points): 18 s on 16 vCPUs (Intel Xeon).", "Together these used 9.5 vCPU-minutes."]}}